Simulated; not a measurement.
{"formula": "YB2C2", "space_group": "P4/mbm", "property": "orbital make-up of the electronic states", "method": {"name": "r²SCAN, with Löwdin's projections of the states", "program": "our DFT code", "known_error": "In our tests on 61 crystals, our DFT code and VASP agreed within 0.05 eV on a centre and 1 point on a share nine times in ten, but another choice of orbitals often changes a share by 10 to 60% of itself, and typically moves a centre by 0.1 eV, or by 0.3 for an early metal's d and 0.7 for a metal's p."}, "notes": ["Our DFT code projects the states on free atoms' orbitals, made orthogonal by Löwdin's method, and our own script averages over energy, so counts and shares are approximate.", "A shell's centre is the mean energy of the middle 80% of its filled states, over all its element's atoms, and its marks are the means around their 10% and 90% points. Its count includes its share of the bonds, so a formally empty shell has one too.", "Energies are from the Fermi level, and states are counted down to −17 eV. A shell may have gaps between its marks, so its centre is a mean and needn't be a level. Weight in a distant band can pull a mark far out, and the centre too.", "Densities of states are of both spins, and are converged to about 5%, except beside narrow peaks and in dips. Those at the Fermi level are averaged over about 0.1 eV, so beside a steep edge they take in its tail.", "The rest of the states lies in shells that aren't named, such as most elements' outer s, or in no orbital, as between the atoms. Most metals' empty p shells aren't projected on, so their neighbours' counts and shares take in part of that weight.", "The d shell of Y is wide enough to take in part of the neighbours' states, so its weight in the filled states and at the Fermi level can be too high."], "values": {"filled_shells": {"Y 4d": {"electrons_per_atom": 1.8, "centre_eV": -4.63, "lower_mark_eV": null, "upper_mark_eV": -0.5}, "B 2p": {"electrons_per_atom": 2.3, "centre_eV": null, "lower_mark_eV": null, "upper_mark_eV": -2.5}, "C 2p": {"electrons_per_atom": 3.4, "centre_eV": -5.59, "lower_mark_eV": -10.2, "upper_mark_eV": -2.6}}, "states_at_the_fermi_level_per_eV_per_atom": 0.18, "mean_states_per_eV_per_atom_in_ranges_from_the_fermi_level": {"−1.5 to 0 eV": 0.1, "−0.3 to 0 eV": 0.15, "0 to 0.3 eV": 0.19, "0 to 1.5 eV": 0.16}, "shares_at_the_fermi_level_percent": {"Y 4d": 58, "B 2p": 21, "C 2p": 14, "the rest": 6}, "states_at_the_fermi_level_per_eV_per_atom_of_its_element": {"Y 4d": 0.53, "B 2p": 0.098, "C 2p": 0.065}}, "structure": {"cell": {"a": 5.336, "c": 3.578}, "sites": [["Y", "2a", 0, 0, 0], ["B", "4h", 0.1366, 0.6366, 0.5], ["C", "4h", 0.338, 0.838, 0.5]], "relaxed_in": "r²SCAN", "starting_structure": "a calculated one from the Materials Project"}, "ground_state": {"method": "r²SCAN", "program": "our DFT code", "energy_above_hull_meV_per_atom": 0, "magnetic_order": "none"}, "notes_on_the_results": {"notes": ["Part of B 2p lies far down, among the s bands, which pull its lower mark down to −14.3 eV, and can pull its centre too, which comes out at −7.25 eV, so neither is given as a value.", "Part of Y 4d lies far down, among the s bands, which pull its lower mark down to −13.0 eV, so that isn't given as a value.", "Within 1.5 eV of the Fermi level the density of states, per eV and atom and averaged over about 0.1 eV, is highest (0.21) at +0.60 eV. It stays above half of that from −0.72 to +0.88 eV. Within 1.5 eV of the Fermi level it is lowest (0.057) at −1.40 eV."]}, "run_times": {"this_property": ["Our DFT code, r²SCAN single point with density of states (10 atoms, 490 k-points, 2,592-point k-mesh for the density of states): 8 s on 16 vCPUs (AMD EPYC)."]}}